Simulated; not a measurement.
{"formula": "ScZr2Cu", "space_group": "I4/mmm", "property": "plasma frequency and Fermi velocity", "method": {"name": "r²SCAN", "program": "The DFT code and BoltzTraP2 26.3.1", "known_error": "In our tests on 28 metals, its plasma frequencies missed the measured ones by 13% in the median and were mostly too high, most of all in the magnets Fe and FeSn, at 1.7 and 2.6 times the measured."}, "notes": ["BoltzTraP2 interpolated the bands from 2044 irreducible k-points. The sums over the Fermi surface are at 300 K, without spin–orbit coupling. The plasma frequency is Drude's, unscreened. All electrons are taken to have one mean free path λ, which isn't calculated. Correlations that make electrons heavier are left out.", "These are the figures of the magnetic order that is given, and can change much with that order."], "caution": "The crystal's structure or ground state is in some doubt; see the notes after the results.", "structure": {"cell": {"a": 4.539, "c": 15.685}, "sites": [["Sc", "4e", 0, 0, 0.1443], ["Zr", "4c", 0, 0.5, 0], ["Zr", "4e", 0, 0, 0.36], ["Cu", "4d", 0, 0.5, 0.25]], "relaxed_in": "r²SCAN", "starting_structure": "a calculated one from the Alexandria database"}, "values": {"plasma_frequency_eV": 3.1, "rms_fermi_velocity_1e5_m_per_s": 2.71, "resistivity_times_mean_free_path_1e-16_ohm_m2": 15.3, "lowest_plasma_frequency_eV": 2.82, "highest_plasma_frequency_eV": 3.22, "resistivity_times_mean_free_path_along_best_axis_1e-16_ohm_m2": 14.1, "resistivity_times_mean_free_path_along_worst_axis_1e-16_ohm_m2": 18.5, "spin_polarisation_of_current_percent": 0}, "ground_state": {"method": "r²SCAN", "program": "dft", "energy_above_hull_meV_per_atom": 50, "magnetic_order": "ferromagnetic", "kind_of_order_is_decided_in_this_method": false}, "notes_on_the_results": {"notes": ["The plasma frequency is 3.22 eV in the ab plane and 2.82 along c, with a root mean square of 3.10.", "The resistivity times λ is 14.1 × 10⁻¹⁶ Ω m² in the ab plane and 18.5 along c, with a harmonic mean of 15.3.", "The mean plasma frequency is 2.18 eV for the majority spin and 2.19 eV for the minority spin, which add in squares. In these sums the two spins have 0.52 and 0.49 states per eV and atom, with root-mean-square velocities of 2.66 and 2.76 × 10⁵ m/s. With one relaxation time, the current's spin polarisation is 0%.", "The remaining notes are on the crystal's structure and ground state.", "The magnetic order is undecided, since the lowest states are too close to rank with confidence. DFT often gives a metal weak moments that the real one lacks, so this one's may not be real."]}, "run_times": {"this_property": ["r²SCAN single point with band energies, 11 runs (8 atoms, 576 k-points, spin-polarised): from 12 s (bands at 60 k-points) to 31 s (bands at 681 k-points) on 16 vCPUs (AMD EPYC), summing to 4.3 min.", "BoltzTraP2, band interpolation and Boltzmann transport, 5 runs (8 atoms, 15 bands): from 5 s (60 irreducible k-points) to 30 s (2,044 irreducible k-points) on 4 vCPUs (Intel Xeon), summing to 54 s.", "Together these used 72 vCPU-minutes."]}}